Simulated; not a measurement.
{"formula": "Na2Hf2ZrS6", "space_group": "C2/m", "property": "Bader charges", "method": {"name": "r²SCAN, with Bader's analysis of the density", "program": "our DFT code", "known_error": "In our tests on over 100 crystals, our DFT code's and VASP's mean charges of an element differed by 0.01 e in the median, and by about 0.3 e at most, in perchlorates, where our DFT code's match a calculation with all the electrons."}, "notes": ["A Bader charge is not an oxidation state: in a salt it's usually smaller, and in an alloy it also counts how the atoms share the space.", "Our own script averages the atoms' charges, and gives any maximum of the density on a bond between two like atoms of a non-metal or metalloid to those atoms.", "Electrons between the atoms, as in an electride, count as an atom's unless the density has a maximum there.", "The values leave out spin–orbit coupling."], "structure": {"cell": {"a": 6.288, "b": 10.914, "c": 7.133, "beta": 106.97}, "sites": [["Na", "4g", 0, 0.1655, 0], ["Hf", "4h", 0, 0.3337, 0.5], ["Zr", "2c", 0, 0, 0.5], ["S", "4i", 0.2662, 0, 0.2798], ["S", "8j", 0.2417, 0.1687, 0.7196]], "relaxed_in": "r²SCAN", "starting_structure": "a calculated one from the Alexandria database"}, "values": {"mean_charges_e": {"Na": 0.87, "Hf": 2.1, "Zr": 2.0, "S": -1.32}, "mean_basin_volumes_Å3": {"Na": 9.1, "Hf": 12.6, "Zr": 13.2, "S": 29.4}}, "ground_state": {"method": "r²SCAN", "program": "our DFT code", "energy_above_hull_meV_per_atom": 8, "magnetic_order": "none"}, "run_times": {"this_property": ["Our DFT code, r²SCAN single point with Bader charges (11 atoms, 360 k-points): 16 s on 16 vCPUs (Intel Xeon)."]}}